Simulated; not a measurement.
{"formula": "Pr2MgPdO6", "space_group": "P2_1/c", "property": "relaxed structure and formation energy", "method": {"name": "r²SCAN", "program": "our DFT code", "known_error": "On compounds of trivalent lanthanides with 4f in the core in our tests, it missed measured volumes by 1.5% and five formation enthalpies by 0.1 eV per atom on average. Its competing phases and elements may have used any of our builds. Put on one zero, their energies agreed within 0.13 meV per atom in nine of ten, but about one magnetic run in fifty ended in another state."}, "notes": ["A learned potential took the relaxation's first steps, and DFT finished it. No distortion of lower symmetry was looked for, except any that an order of spins or orbitals brings, so the crystal may be unstable against one.", "The hull is built from a list of measured and predicted phases of these elements, in the same method. Most of those were relaxed by a learned potential and then loosely by DFT, which in a few left the potential's cell as it was.", "A label such as O1 counts that element's sites, in the structure's order.", "Our list of phases has no other structure of this formula, so none was compared.", "Pr is calculated as trivalent, with its 4f electrons held in the core, so their moment and levels are left out. Its PAW file is pslibrary's, regenerated with an added f projector that was set by agreement with VASP.", "Holding 4f in the core leaves false steps in formation energy from one lanthanide to the next. In our tests against measurement, and relative to La₂O₃, the sesquioxides in plain r²SCAN are bound too weakly by 0.4 eV for each Pr, 0.25 for Nd and 0.1 for Sm, and too strongly by up to 0.1 for Tb to Er and 0.2 for Tm. Gd's and Lu's, with 4f in the valence, are 0.15 and 0.2 too weak on that scale. The steps are smaller in alloys. The energy above the hull mostly cancels these steps. A frozen 4f shell overstates the lanthanides' contraction. In our r²SCAN tests against measured cells, insulators' volumes were typically 2% too large with Pr or Nd and 1 to 2% too small with Dy to Tm, against 0.5% too large with Y, La or Lu. Pr's filled 4f level can really lie above the anions' bands, and narrow the gap greatly. Pr₂O₃'s measured optical gap is 3.9 eV (quoted by Boust et al., arXiv:2110.00400), while in our test HSE06 gave 5.3 with Pr's 4f shell frozen.", "The gap in r²SCAN is usually too narrow, unless a real 4f level lies inside it."], "values": {"formation_energy_eV_per_atom": -2.641, "energy_above_hull_meV_per_atom": 0, "band_gap_eV": 2.1, "gap_is_direct": true, "least_direct_gap_eV": 2.1, "density_g_per_cm3": 6.92, "volume_Å3_per_atom": 12.21, "magnetic_order_without_4f_moments": "none", "dimensions_of_bonding": 3, "is_polar": false, "nearest_neighbours_Å": {"Pd–O": 2.0, "Mg–O": 2.04, "Pr–O": 2.39}, "neighbours": {"Pr": "8 O at 2.39 to 2.76 Å [2 more O at 3.19 to 3.28 Å]", "Mg": "6 O (2 at 2.04 and 4 at 2.06 Å) [MgO₆ octahedron]", "Pd": "6 O (4 at 2.00 and 2 at 2.01 Å) [PdO₆ octahedron]", "O1": "1 Pd at 2.00 Å, 1 Mg at 2.04 Å and 2 Pr at 2.39 and 2.47 Å", "O2": "1 Pd at 2.00 Å, 1 Mg at 2.06 Å and 3 Pr (1 at 2.42, 1 at 2.61 and 1 at 2.76 Å)", "O3": "1 Pd at 2.01 Å, 1 Mg at 2.06 Å and 3 Pr (1 at 2.43, 1 at 2.60 and 1 at 2.76 Å)"}, "shortest_distances_of_other_pairs_Å": {"Pr–Mg": 3.2, "Pr–Pd": 3.2, "Pr–Pr": 3.85, "Mg–Pd": 3.92}, "lowest_mixture_of_other_formulas": [{"formula": "Pr5Pd2O12", "space_group": "C2/m", "share_of_atoms": 0.633, "formation_energy_eV_per_atom": -2.558, "structure_is_from": "Alexandria"}, {"formula": "MgO", "space_group": "Fm-3m", "share_of_atoms": 0.2, "formation_energy_eV_per_atom": -2.973, "structure_is_from": "the Materials Project"}, {"formula": "Pr2Pd2O7", "space_group": "Fd-3m", "share_of_atoms": 0.092, "formation_energy_eV_per_atom": -1.974, "structure_is_from": "Alexandria"}, {"formula": "Pr2Pd2O5", "space_group": "P4_2/m", "share_of_atoms": 0.075, "formation_energy_eV_per_atom": -2.319, "structure_is_by_analogy": true}], "energy_above_that_mixture_meV_per_atom": -71}, "structure": {"cell": {"a": 5.515, "b": 5.643, "c": 9.581, "beta": 125.03}, "sites": [["Pr", "4e", 0.2619, 0.0512, 0.7497], ["Mg", "2a", 0, 0, 0], ["Pd", "2d", 0.5, 0, 0.5], ["O", "4e", 0.1675, 0.0213, 0.2529], ["O", "4e", 0.2562, 0.7058, 0.0454], ["O", "4e", 0.3427, 0.2119, 0.0463]], "relaxed_in": "r²SCAN", "before_relaxation": {"source": "a calculated one from the Alexandria database", "space_group": "P2_1/c", "cell": {"a": 5.546, "b": 5.741, "c": 9.648, "beta": 124.9}, "sites": [["Pr", "4e", 0.2642, 0.0573, 0.7496], ["Mg", "2a", 0, 0, 0], ["Pd", "2d", 0.5, 0, 0.5], ["O", "4e", 0.1588, 0.0276, 0.2522], ["O", "4e", 0.2549, 0.7031, 0.0492], ["O", "4e", 0.3505, 0.208, 0.0503]]}}, "notes_on_the_results": {"notes": ["Through its 8 O, Pr shares faces with 1 Mg and 1 Pd, edges with 4 Pr, 2 Mg and 2 Pd, and corners with 6 Pr, 1 Mg and 1 Pd. Through its 6 O, Mg shares faces with 2 Pr, edges with 4 Pr, and corners with 2 Pr and 6 Pd. Through its 6 O, Pd shares faces with 2 Pr, edges with 4 Pr, and corners with 2 Pr and 6 Mg.", "The formation energy is relative to double hcp Pr, hcp Mg, fcc Pd (ferromagnetic in r²SCAN, unlike the real metal; the moments lower that metal by about 10 meV per Pd atom) and O₂ molecules.", "The relaxed crystal is itself among the listed phases, one from Alexandria.", "No moments survive from a start with parallel spins.", "The band gap is direct, at the zone-boundary point k = (0.5, 0.5, −0.5). Here k is in the reciprocal axes of the conventional cell."]}, "run_times": {"relaxation_and_ground_state": ["The learned potential PET-OMat, first guess at the structure, which DFT may not use (20 atoms): 13 s on 4 vCPUs (Intel Xeon).", "Our DFT code, r²SCAN single point (20 atoms, 36 k-points, spin-polarised): 27 s on 4 vCPUs (Intel Xeon).", "Our DFT code, r²SCAN single point (20 atoms, 150 k-points): 17 s on 16 vCPUs (Intel Xeon).", "Our DFT code, r²SCAN relaxation (20 atoms, 36 k-points, 5 steps): 13 s on 16 vCPUs (Intel Xeon).", "Our DFT code, r²SCAN single point with band energies (20 atoms, 36 k-points, bands at 93 k-points): 11 s on 16 vCPUs (Intel Xeon).", "Our DFT code, r²SCAN single point with band energies (20 atoms, 36 k-points, bands at 5 k-points): 15 s on 4 vCPUs (Intel Xeon).", "Together these used 15 vCPU-minutes."]}}